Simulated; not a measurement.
{"formula": "C16H14O2S", "space_group": "P-1", "property": "orbital make-up of the electronic states", "method": {"name": "r²SCAN+rVV10, with Löwdin's projections of the states", "program": "our DFT code", "known_error": "In our tests on 61 crystals, our DFT code and VASP agreed within 0.05 eV on a centre and 1 point on a share nine times in ten, but another choice of orbitals often changes a share by 10 to 60% of itself, and typically moves a centre by 0.1 eV, or by 0.3 for an early metal's d and 0.7 for a metal's p."}, "notes": ["Our DFT code projects the states on free atoms' orbitals, made orthogonal by Löwdin's method, and our own script averages over energy, so counts and shares are approximate.", "A shell's centre is the mean energy of the middle 80% of its filled states, over all its element's atoms, and its marks are the means around their 10% and 90% points. Its count includes its share of the bonds, so a formally empty shell has one too.", "Energies are from the valence-band top, and states are counted down to −12 eV. A shell may have gaps between its marks, so its centre is a mean and needn't be a level. Weight in a distant band can pull a mark far out, and the centre too.", "The shares of the highest filled and the lowest empty state are means over any states that are degenerate with them. Those within 0.3 eV can differ, since a flatter band nearby can outweigh that state.", "The rest of the states lies in shells that aren't named, such as most elements' outer s, or in no orbital, as between the atoms.", "The remaining notes are on the crystal's structure and ground state.", "In a crystal of molecules, the gap in r²SCAN+rVV10 was typically 35 to 45% narrower than by G₀W₀ in our tests."], "caution": "Some of these results are doubtful; see the notes after them.", "values": {"filled_shells": {"C 2p": {"electrons_per_atom": 2.8, "centre_eV": -4.91, "lower_mark_eV": -9.4, "upper_mark_eV": -1.1}, "H 1s": {"electrons_per_atom": 0.7, "centre_eV": -5.71, "lower_mark_eV": -10.0, "upper_mark_eV": -3.3}, "O 2p": {"electrons_per_atom": 4.5, "centre_eV": -4.08, "lower_mark_eV": -8.1, "upper_mark_eV": -0.7}, "S 3p": {"electrons_per_atom": 2.8, "centre_eV": -5.07, "lower_mark_eV": -8.8, "upper_mark_eV": -0.9}}, "shares_within_0.3_eV_of_the_valence_band_top_percent": {"C 2p": 82, "O 2p": 10, "S 3p": 5, "H 1s": 1, "the rest": 3}, "shares_within_0.3_eV_of_the_conduction_band_bottom_percent": {"C 2p": 89, "O 2p": 5, "S 3p": 1, "H 1s": 1, "the rest": 4}, "shares_of_the_highest_filled_state_percent": {"C 2p": 74, "O 2p": 15, "S 3p": 7, "the rest": 4}, "shares_of_the_lowest_empty_state_percent": {"C 2p": 87, "O 2p": 6, "S 3p": 1, "H 1s": 1, "the rest": 5}}, "structure": {"cell": {"a": 5.306, "b": 8.613, "c": 14.173, "alpha": 80.81, "beta": 91.52, "gamma": 84.62}, "sites": [["C", "2i", 0.0375, 0.3298, 0.4457], ["C", "2i", 0.033, 0.9424, 0.3185], ["C", "2i", 0.0725, 0.8776, 0.1333], ["C", "2i", 0.0416, 0.5768, 0.6426], ["C", "2i", 0.0935, 0.4064, 0.2761], ["C", "2i", 0.1298, 0.0215, 0.8451], ["C", "2i", 0.1501, 0.9861, 0.7523], ["C", "2i", 0.2331, 0.8411, 0.2963], ["C", "2i", 0.249, 0.2191, 0.4557], ["C", "2i", 0.2551, 0.8088, 0.2036], ["C", "2i", 0.2511, 0.2772, 0.044], ["C", "2i", 0.3032, 0.2939, 0.2839], ["C", "2i", 0.2696, 0.4579, 0.6503], ["C", "2i", 0.3753, 0.204, 0.3733], ["C", "2i", 0.3583, 0.8807, 0.7283], ["C", "2i", 0.4814, 0.2381, 0.2192], ["H", "2i", 0.0186, 0.9693, 0.3903], ["H", "2i", 0.0356, 0.48, 0.2082], ["H", "2i", 0.0865, 0.8492, 0.0616], ["H", "2i", 0.0703, 0.6548, 0.4918], ["H", "2i", 0.0803, 0.311, 0.08], ["H", "2i", 0.2767, 0.1491, 0.048], ["H", "2i", 0.2477, 0.3374, -0.0297], ["H", "2i", 0.2123, 0.3376, 0.6597], ["H", "2i", 0.309, 0.1464, 0.5235], ["H", "2i", 0.276, 0.9728, 0.8994], ["H", "2i", 0.3732, 0.7871, 0.3518], ["H", "2i", 0.3911, 0.4661, 0.7123], ["H", "2i", 0.4084, 0.7278, 0.1859], ["H", "2i", 0.3809, 0.4751, 0.5865], ["O", "2i", 0.4202, 0.9021, 0.634], ["O", "2i", 0.5336, 0.4916, 0.8926], ["S", "2i", 0.4766, 0.6638, 0.8976]], "relaxed_in": "r²SCAN+rVV10", "starting_structure": "a measured one from the Crystallography Open Database"}, "ground_state": {"method": "r²SCAN+rVV10", "program": "our DFT code", "energy_above_hull_meV_per_atom": 200, "magnetic_order": "none"}, "notes_on_the_results": {"notes": ["What a shell has below the lowest energy that is counted, as in the 2s bands of N, O and F, is left out, so its count can be short. That limit may run through a band here, so the marks and centres of H 1s may depend on it.", "The remaining notes are on the crystal's structure and ground state.", "Its volume ends 8% smaller and its cell's c ends 6% shorter than in the measured structure from which it began. The calculation leaves out thermal and zero-point expansion."]}, "run_times": {"this_property": ["Our DFT code, r²SCAN+rVV10 single point with density of states (66 atoms, 45 k-points, 308-point k-mesh for the density of states): 3.1 min on 16 vCPUs (Intel Xeon)."]}}